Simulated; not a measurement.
{"formula": "MgZrIrIn", "space_group": "F-43m", "property": "point defect", "of": {"defect": "Ga on In's site"}, "method": {"name": "r²SCAN supercell at one k-point, searched from several starting structures in PBEsol, corrected for its size, and set against HSE06's band edges", "program": "VASP 6.6.1, with our DFT code for the band edges and the permittivity, and pydefect 0.10.1 for the correction"}, "notes": ["An electron that might trap itself beside it wasn't sought. Only the nearest neighbours are listed, so longer bonds may be left out.", "The remaining notes are on the crystal's structure and ground state.", "In an intermetallic compound, boride, carbide or silicide of a transition metal, the gap in r²SCAN can be too wide as well as too narrow."], "values": {"host_band_gap_eV": 1.1, "stable_charges": [0], "transition_levels": [], "formation_energy_with_fermi_level_at_valence_band_top_eV": {"0": 0.15}, "formation_energy_with_fermi_level_in_mid_gap_eV": 0.15, "growth_for_these_energies": {"favours_the_defect": "most", "chemical_potentials_from_elements_at_0_K_eV": {"Ga": -0.71, "In": -0.27}, "in_equilibrium_with": ["the phases into which the crystal would decompose, in its place", "solid Mg₄₄Ir₇ from the Materials Project", "solid Mg₆IrIn₂ (structure by analogy)", "solid Zr₃Ir₂In₃ from OQMD", "solid MgZrIr₂ from the Materials Project", "solid ZrIrGa (structure by analogy)"]}}, "structure": {"cell": {"a": 6.596}, "sites": [["Mg", "4a", 0, 0, 0], ["Zr", "4c", 0.25, 0.25, 0.25], ["Ir", "4b", 0.5, 0.5, 0.5], ["In", "4d", 0.75, 0.75, 0.75]], "relaxed_in": "r²SCAN", "starting_structure": "a calculated one from the Open Quantum Materials Database"}, "ground_state": {"method": "r²SCAN", "program": "our DFT code", "energy_above_hull_meV_per_atom": 28, "magnetic_order": "none"}, "notes_on_the_results": {"notes": ["Charges from +2 to −2 were calculated, in a supercell of 52 atoms whose images lie 10.4 Å apart. There, at one mean-value k-point, away from Γ, VASP relaxed 15 defect structures with PBEsol, and then, with r²SCAN, the best at each charge that the defect held. A relaxation stops, often at its first step in the second functional, once it is predicted to gain under 4 meV more in the first or 8 meV in the second, and that gain is counted. One that runs out of steps may have up to 50 meV left. The size correction (after Kumagai and Oba) uses a static permittivity of 36.", "Aligned by the mean electrostatic potential, HSE06's valence-band top lies 0.20 eV below r²SCAN's, and its conduction-band bottom 0.02 eV above r²SCAN's, whose gap is 0.88 eV with the supercell's settings. These values leave out spin–orbit coupling, which narrows the ground state's gap by 0.02 eV. Unless it is said below, a deep level stays put while those edges move, so its depth changes by that edge's shift.", "The defect is neutral at every Fermi level, with no level in the gap.", "At a charge of 0, it has 4 Mg at 2.75 Å, 4 Ir at 2.76 Å and 6 Zr at 3.30 Å, where In had 4 Mg at 2.86 Å, 4 Ir at 2.86 Å and 6 Zr at 3.30 Å.", "These energies put the crystal 28 meV per atom above its competing phases of other formulas, which is within the functional's error, so it is taken as level with them, which narrows the chemical potentials' range or fixes them."], "on_the_method": {"known_error": "This sort of defect wasn't checked systematically, but donors' levels deeper than 0.1 eV were 0.4 eV from measured ones on average, and anion vacancies' 0.6 eV; formation energies were 0.5 eV off for Schottky and Frenkel pairs, nearly all in halides, and a like calculation of neutral oxygen vacancies was 0.8 eV off."}}, "run_times": {"this_property": ["Our DFT code, r²SCAN single point (4 atoms, 5×5×5 k-mesh): 4 s on 4 vCPUs (AMD EPYC).", "Our DFT code, HSE06 single point with band energies (4 atoms, 6×6×6 k-mesh, bands at 2 k-points): 23 s on 16 vCPUs (AMD EPYC).", "Our DFT code, r²SCAN single point with band energies (4 atoms, 7×7×7 k-mesh, bands at 4 k-points): 3 s on 4 vCPUs (AMD EPYC).", "Our DFT code, r²SCAN DFPT Γ-point phonons, permittivity and Born charges with their ground state (4 atoms, 6×6×6 k-mesh, further k-points of its own for the field's response): 15 s on 4 vCPUs (AMD EPYC).", "pydefect, finite-size charge corrections, 12 runs: 2 to 3 s each on 4 vCPUs (AMD EPYC), summing to 31 s.", "Its runs, timed or not, include those on the perfect crystal, and any on an element, but not those behind its hull of competing phases."]}}